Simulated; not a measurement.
{"formula": "C16H16F3NO4", "space_group": "P-1", "property": "spin–orbit splittings at the band edges", "method": {"name": "r²SCAN with spin–orbit coupling", "program": "dft", "known_error": "In our tests on 11 semiconductors with no atom heavier than tellurium, r²SCAN's split-off energies were typically 5% under the measured ones (in Carrier and Wei, arXiv:cond-mat/0403409), while its gaps are usually too narrow, and its spin splittings have had only one test against measurement (Sakano et al., arXiv:1205.3005)."}, "notes": ["The bands, and so the gap, were made self-consistent with spin–orbit coupling, with no atom moved.", "The crystal has an inversion, which with time reversal keeps every level twofold, so no band's spins are split.", "Coordinates of k are in the reciprocal axes of the conventional cell.", "The remaining notes are on the crystal's structure and ground state.", "In a crystal of molecules, the gap in r²SCAN+rVV10 was typically 35 to 45% narrower than by G₀W₀ in our tests."], "values": {"r²SCAN_gap_without_the_coupling_eV": 2.8, "r²SCAN_gap_with_the_coupling_eV": 2.8, "valence_top_at": "near k = (0.19, 0.29, −0.04)", "conduction_bottom_at": "near k = (0, 0.13, 0.25)", "valence_spin_splitting_meV": 0, "valence_spin_splitting_coefficient_α_eV_Å": 0, "conduction_spin_splitting_meV": 0, "conduction_spin_splitting_coefficient_α_eV_Å": 0}, "structure": {"cell": {"a": 6.755, "b": 10.13, "c": 11.044, "alpha": 104.46, "beta": 102.8, "gamma": 94.52}, "sites": [["C", "2i", 0.0601, 0.2007, 0.1736], ["C", "2i", 0.0858, 0.8077, 0.9536], ["C", "2i", 0.2029, 0.3273, 0.2608], ["C", "2i", 0.2158, 0.4567, 0.2153], ["C", "2i", 0.2104, 0.988, 0.6179], ["C", "2i", 0.2279, 0.3768, 0.4021], ["C", "2i", 0.2413, 0.3113, 0.4985], ["C", "2i", 0.2397, 0.5204, 0.432], ["C", "2i", 0.2427, 0.7068, 0.318], ["C", "2i", 0.2659, 0.3913, 0.626], ["C", "2i", 0.2618, 0.5996, 0.5565], ["C", "2i", 0.2747, 0.534, 0.6547], ["C", "2i", 0.2847, 0.2051, 0.1855], ["C", "2i", 0.2947, 0.3944, 0.846], ["C", "2i", 0.3411, 0.0293, 0.7547], ["C", "2i", 0.3868, 0.1041, 0.2458], ["H", "2i", -0.0012, 0.1362, 0.2254], ["H", "2i", 0.1032, 0.8945, 0.5994], ["H", "2i", 0.1138, 0.7531, 0.3472], ["H", "2i", 0.1207, 0.0702, 0.6043], ["H", "2i", 0.1553, 0.4397, 0.8545], ["H", "2i", 0.2369, 0.2009, 0.4786], ["H", "2i", 0.2381, 0.709, 0.2195], ["H", "2i", 0.2496, 0.0568, 0.8246], ["H", "2i", 0.2693, 0.7104, 0.5788], ["H", "2i", 0.2914, 0.5952, 0.7527], ["H", "2i", 0.3108, 0.3196, 0.9016], ["H", "2i", 0.3035, 0.9717, 0.5478], ["H", "2i", 0.341, 0.2272, 0.1069], ["H", "2i", 0.3864, 0.7652, 0.3827], ["H", "2i", 0.4286, 0.474, 0.8834], ["H", "2i", 0.4608, 0.1148, 0.7705], ["O", "2i", 0.2152, 0.463, 0.1065], ["O", "2i", 0.2818, 0.3195, 0.7158], ["O", "2i", 0.3161, 0.043, 0.3116], ["O", "2i", 0.438, 0.9155, 0.7884], ["N", "2i", 0.2281, 0.5647, 0.3206], ["F", "2i", 0.0053, 0.198, 0.9514], ["F", "2i", 0.2089, 0.931, 0.994], ["F", "2i", 0.2108, 0.7107, 0.9465]], "relaxed_in": "r²SCAN+rVV10", "starting_structure": "a measured one from the Crystallography Open Database"}, "ground_state": {"method": "r²SCAN+rVV10", "program": "dft", "energy_above_hull_meV_per_atom": 260, "magnetic_order": "none"}, "notes_on_the_results": {"notes": ["Without the coupling, neither edge is a threefold level that lies clear of the other bands, so no split-off energy is given.", "The remaining notes are on the crystal's structure and ground state.", "Its volume ends 6% smaller than in the measured structure from which it began. The calculation leaves out thermal and zero-point expansion."]}, "run_times": {"this_property": ["r²SCAN single point, 2 runs (80 atoms): 25 s (16 k-points) and 33 s (60 k-points) on 16 vCPUs (Intel Xeon).", "r²SCAN single point with band energies, 2 runs (80 atoms, 16 k-points): 29 s (bands at 31 k-points) and 66 s (bands at 78 k-points) on 16 vCPUs (Intel Xeon).", "r²SCAN+SOC single point with band energies (80 atoms, 16 k-points, with a search for the band edges over many further k-points): 58 s on 16 vCPUs (Intel Xeon).", "Together these used 56 vCPU-minutes."]}}